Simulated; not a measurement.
{"formula": "NiH3IO6·6H2O", "space_group": "Pc", "property": "band gap", "method": {"name": "HSE06, without phonons or spin–orbit coupling, but for the values that name the coupling", "program": "dft", "known_error": "In our tests on 44 magnetic insulators of 3d metals, HSE06 missed the measured gap, mostly an edge of absorption, by 0.7 eV on average, and was usually too wide."}, "notes": ["The least direct gap is taken within one spin.", "Excitations within a partly filled d shell can absorb light far below this gap.", "That is with the moments along c, and is only an estimate, since a magnet's band edges may be other states in the two methods.", "Coordinates of k are in the reciprocal axes of the conventional cell.", "The remaining notes are on the crystal's structure and ground state.", "r²SCAN+rVV10 can choose the wrong magnetic order, or give one to a crystal that really has none."], "caution": "The crystal's structure or ground state is in some doubt; see the notes after the results.", "values": {"band_gap_eV": 4.31, "gap_type": "between opposite spins", "valence_top_at": "zone-boundary point k = (0, 0.5, 0)", "conduction_bottom_at": "Γ", "least_direct_gap_eV": 4.33, "least_direct_gap_at": "Γ", "band_gap_with_spin_orbit_eV": 4.3}, "structure": {"cell": {"a": 5.094, "b": 9.711, "c": 10.31, "beta": 116.9}, "sites": [["Ni", "2a", -0.0101, 0.2118, -0.001], ["H", "2a", -0.0081, 0.4205, 0.831], ["H", "2a", 0.032, 0.1177, 0.2477], ["H", "2a", 0.0417, 0.3672, 0.2723], ["H", "2a", 0.0494, 0.275, 0.7724], ["H", "2a", 0.2887, 0.01, 0.4893], ["H", "2a", 0.3094, 0.4305, 0.1427], ["H", "2a", 0.4542, 0.2965, 0.2305], ["H", "2a", 0.4615, 0.3307, 0.9367], ["H", "2a", 0.4988, 0.1344, 0.7686], ["H", "2a", 0.5349, 0.3827, 0.5767], ["H", "2a", 0.5349, 0.0999, 0.0715], ["H", "2a", 0.5363, 0.1853, 0.4129], ["H", "2a", 0.6906, 0.0025, 0.8389], ["H", "2a", 0.7259, 0.4371, 0.0023], ["H", "2a", 0.9888, 0.0116, 0.6464], ["I", "2a", 0.036, 0.2835, 0.4976], ["O", "2a", 0.0801, 0.3288, 0.8599], ["O", "2a", 0.1199, 0.1738, 0.6558], ["O", "2a", 0.2356, 0.1729, 0.4266], ["O", "2a", 0.2642, 0.3395, 0.1698], ["O", "2a", 0.3232, 0.0894, 0.0095], ["O", "2a", 0.3735, 0.3986, 0.6053], ["O", "2a", 0.6861, 0.1746, 0.3756], ["O", "2a", 0.6751, 0.3382, 0.9964], ["O", "2a", 0.7026, 0.1013, 0.8236], ["O", "2a", 0.8125, 0.4016, 0.542], ["O", "2a", 0.9288, 0.086, 0.1458], ["O", "2a", 0.932, 0.3991, 0.3244]], "relaxed_in": "r²SCAN+rVV10", "starting_structure": "a calculated one from the Materials Project"}, "ground_state": {"method": "r²SCAN+rVV10", "program": "dft", "energy_above_hull_meV_per_atom": 5, "band_gap_eV": 2.25, "band_gap_with_spin_orbit_eV": 2.24, "magnetic_order": "ferromagnetic", "kind_of_order_is_decided_in_this_method": false}, "notes_on_the_results": {"notes": ["The valence top is in the minority spin, and the conduction bottom in the other.", "The gap with spin–orbit coupling is HSE06's, less the 0.01 eV that the coupling takes from the gap in r²SCAN+rVV10 on this structure.", "The remaining notes are on the crystal's structure and ground state.", "The magnetic order is undecided, since the lowest states are too close to rank with confidence."]}, "run_times": {"this_property": ["HSE06 single point with band energies (58 atoms, 16 k-points, bands at 4 k-points, spin-polarised): 47 s on 16 vCPUs (AMD EPYC)."]}}